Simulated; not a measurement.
{"formula": "La8ScMg2", "space_group": "C2/m", "property": "Bader charges", "method": {"name": "r²SCAN, with Bader's analysis of the density", "program": "our DFT code", "known_error": "In our tests on over 100 crystals, our DFT code's and VASP's mean charges of an element differed by 0.01 e in the median, and by about 0.3 e at most, in perchlorates, where our DFT code's match a calculation with all the electrons."}, "notes": ["Sites are numbered by element in the order of the structure's list, and are given only where an element's atoms differ by 0.05 e or more.", "A Bader charge is not an oxidation state: in a salt it's usually smaller, and in an alloy it also counts how the atoms share the space.", "Our own script averages the atoms' charges, and gives any maximum of the density on a bond between two like atoms of a non-metal or metalloid to those atoms.", "Electrons between the atoms, as in an electride, count as an atom's unless the density has a maximum there."], "caution": "The crystal's structure or ground state is in some doubt; see the notes after the results.", "values": {"mean_charges_e": {"La": 0.1, "Sc": 0.15, "Mg": -0.47}, "charges_of_unlike_sites_e": {"La1": 0.17, "La2": 0.07, "La3": 0.09, "La4": 0.06}, "mean_basin_volumes_Å3": {"La": 35.7, "Sc": 26.6, "Mg": 30.3}}, "structure": {"cell": {"a": 18.36, "b": 5.141, "c": 8.265, "beta": 107.28}, "sites": [["La", "4i", 0.093, 0, 0.4536], ["La", "4i", 0.1838, 0, 0.9309], ["La", "4i", 0.3677, 0, 0.8118], ["La", "4i", 0.4463, 0, 0.2576], ["Sc", "2a", 0, 0, 0], ["Mg", "4i", 0.2715, 0, 0.3702]], "relaxed_in": "r²SCAN", "starting_structure": "a calculated one from the Alexandria database"}, "ground_state": {"method": "r²SCAN", "program": "our DFT code", "energy_above_hull_meV_per_atom": 62, "magnetic_order": "ferromagnetic", "kind_of_order_is_decided_in_this_method": false}, "notes_on_the_results": {"notes": ["The remaining notes are on the crystal's structure and ground state.", "The magnetic order is undecided, since a rougher run with opposed spins, which are slight within the atomic spheres, ended near or below parallel spins and wasn't followed up. DFT often gives a metal weak moments that the real one lacks, so this one's may not be real."]}, "run_times": {"this_property": ["Our DFT code, r²SCAN single point with Bader charges, 2 runs (11 atoms, 288 k-points, spin-polarised): 2.1 to 2.7 min each on 16 vCPUs (Intel Xeon)."]}}